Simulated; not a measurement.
{"series": "Hf0.5Zr0.5O2 with 4 Y on cation sites and 2 anion vacancies, in a cell of 32 formula units, as a (001) film", "what_changes": "the strain", "about": "These values are gathered from the members' own records, and the series may have further members that aren't given here. A pair of members is compared in the methods that have both. The methods disagree on it if two put it in opposite orders, each by more than any stated margin, and it's otherwise too close to tell if one is within that margin. Signs are counted likewise. A percentage is null where the mean size is within the margin. Agreement between methods doesn't show that they're right.", "quantities": [{"quantity": "the monoclinic (P2₁/c) phase's energy over that of the polar phase in the film's named orientation, in meV per formula unit", "methods_and_checks": ["DFT, from structures that the learned potential PET-MAD proposed. Each semilocal functional has its own relaxations, and any other method is a single point on those of r²SCAN+rVV10. A film is a bulk cell, strained from its own composition's stress-free polar phase. This phase takes its lowest orientation on that plane in r²SCAN+rVV10, while the polar one that it's set against isn't turned. The other methods mostly keep that orientation, which needn't be their lowest. The nearest checks against measurements follow, for r²SCAN+rVV10. The tetragonal phase's energy over the monoclinic's at 0 K, against the heats of that change in hot HfO2 and ZrO2: 28% too high on 2 values (mark 30%); the change is 98% off. This missed our marks. Whether the dopants with which one lab found a high remanent polarisation (Y, La, Sr, Ba, Nd, Sm and Er) favour polar over monoclinic HfO2, at 6.25%, more than those with a low one (Al, Ga, In, Mg, Co and Ni): 42 of 42 pairs go the right way. This met our marks. The order within either group wasn't tested. Which way HfO2's phases move with more Y, Sr, Ba, Mg or Ce, against experiment: 5 of 6 go the right way. This met our marks. The wrong one is Mg's."], "members": [{"member": "-2%", "note": "The polar phase isn't kept in LDA.", "r²SCAN": -13.1, "PBEsol": -11.2, "HSE06": -19.9}, {"member": "0%", "r²SCAN": -21.0, "PBEsol": -22.0, "LDA": -8.9, "HSE06": -29.2}, {"member": "2%", "note": "The polar phase isn't kept in r²SCAN.", "PBEsol": -58.8, "LDA": -46.9, "HSE06": -67.8}]}, {"quantity": "the tetragonal (P4₂/nmc) phase's energy over that of the polar phase in the film's named orientation, in meV per formula unit", "methods_and_checks": ["DFT, from structures that the learned potential PET-MAD proposed. Each semilocal functional has its own relaxations, and any other method is a single point on those of r²SCAN+rVV10. A film is a bulk cell, strained from its own composition's stress-free polar phase. This phase takes its lowest orientation on that plane in r²SCAN+rVV10, while the polar one that it's set against isn't turned. The other methods mostly keep that orientation, which needn't be their lowest. The nearest checks against measurements follow, for r²SCAN+rVV10. The tetragonal phase's energy over the monoclinic's at 0 K, against the heats of that change in hot HfO2 and ZrO2: 28% too high on 2 values (mark 30%); the change is 98% off. This missed our marks. Whether the dopants with which one lab found a high remanent polarisation (Y, La, Sr, Ba, Nd, Sm and Er) favour polar over monoclinic HfO2, at 6.25%, more than those with a low one (Al, Ga, In, Mg, Co and Ni): 42 of 42 pairs go the right way. This met our marks. The order within either group wasn't tested. Which way HfO2's phases move with more Y, Sr, Ba, Mg or Ce, against experiment: 5 of 6 go the right way. This met our marks. The wrong one is Mg's."], "members": [{"member": "-2%", "note": "The polar phase isn't kept in LDA.", "r²SCAN": -17.5, "PBEsol": -25.4, "HSE06": -23.7}, {"member": "0%", "note": "Its own record lists a doubt. The cell that is listed as tetragonal is so only on average. It has distorted with the cell's own period, and only 43% of the Hf and Zr that could have eight bonds keep them. An undistorted tetragonal phase would lie higher.", "r²SCAN": 10.6, "PBEsol": 5.1, "LDA": -5.5}, {"member": "2%", "note": "The polar phase isn't kept in r²SCAN. Its own record lists a doubt. The cell that is listed as tetragonal is so only on average. It has distorted with the cell's own period, and only 38% of the Hf and Zr that could have eight bonds keep them. An undistorted tetragonal phase would lie higher.", "PBEsol": 12.0, "LDA": 8.3, "HSE06": 12.4}]}, {"quantity": "the best-oriented polar phase's energy over that of the polar phase in the film's named orientation, in meV per formula unit", "methods_and_checks": ["DFT, from structures that the learned potential PET-MAD proposed. Each semilocal functional has its own relaxations, and any other method is a single point on those of r²SCAN+rVV10. A film is a bulk cell, strained from its own composition's stress-free polar phase. This phase takes its lowest orientation on that plane in r²SCAN+rVV10, while the polar one that it's set against isn't turned. The other methods mostly keep that orientation, which needn't be their lowest. The nearest checks against measurements follow, for r²SCAN+rVV10. The tetragonal phase's energy over the monoclinic's at 0 K, against the heats of that change in hot HfO2 and ZrO2: 28% too high on 2 values (mark 30%); the change is 98% off. This missed our marks. Whether the dopants with which one lab found a high remanent polarisation (Y, La, Sr, Ba, Nd, Sm and Er) favour polar over monoclinic HfO2, at 6.25%, more than those with a low one (Al, Ga, In, Mg, Co and Ni): 42 of 42 pairs go the right way. This met our marks. The order within either group wasn't tested. Which way HfO2's phases move with more Y, Sr, Ba, Mg or Ce, against experiment: 5 of 6 go the right way. This met our marks. The wrong one is Mg's."], "members": [{"member": "-2%", "note": "The polar phase isn't kept in LDA.", "r²SCAN+rVV10": -25.0, "r²SCAN": -23.9, "PBEsol": -23.4, "HSE06": -26.8}, {"member": "0%", "r²SCAN+rVV10": 0.0, "r²SCAN": 0.0, "PBEsol": 0.0, "LDA": 0.0, "HSE06": 0.0}, {"member": "2%", "note": "The polar phase isn't kept in r²SCAN.", "r²SCAN+rVV10": -16.2, "PBEsol": -15.1, "LDA": -15.2, "HSE06": -14.3}], "agreement": {"margin": 2.0, "all methods": {"on_each_member's_sign": {"agree": 2, "disagree": 0, "too_close_to_tell": 1}, "on_each_pair's_order": {"agree": 3, "disagree": 0}}, "PBEsol against r²SCAN+rVV10": {"on_each_member's_sign": {"agree": 2, "disagree": 0, "too_close_to_tell": 1}, "on_each_pair's_order": {"agree": 3, "disagree": 0}, "mean_difference": 0.9, "mean_absolute_difference_as_percent_of_the_mean_size": 6.6, "mean_absolute_difference_in_changes_between_members_as_percent_of_their_mean_size": 6.4}, "HSE06 against r²SCAN+rVV10": {"on_each_member's_sign": {"agree": 2, "disagree": 0, "too_close_to_tell": 1}, "on_each_pair's_order": {"agree": 3, "disagree": 0}, "mean_difference": 0.0333, "mean_absolute_difference_as_percent_of_the_mean_size": 9.0, "mean_absolute_difference_in_changes_between_members_as_percent_of_their_mean_size": 14.8}, "r²SCAN against r²SCAN+rVV10": {"on_each_member's_sign": {"agree": 1, "disagree": 0, "too_close_to_tell": 1}, "on_each_pair's_order": {"agree": 1, "disagree": 0}, "mean_difference": 0.55, "mean_absolute_difference_as_percent_of_the_mean_size": 4.4, "mean_absolute_difference_in_changes_between_members_as_percent_of_their_mean_size": 4.4}, "LDA against r²SCAN+rVV10": {"on_each_member's_sign": {"agree": 1, "disagree": 0, "too_close_to_tell": 1}, "on_each_pair's_order": {"agree": 1, "disagree": 0}, "mean_difference": 0.5, "mean_absolute_difference_as_percent_of_the_mean_size": 6.2, "mean_absolute_difference_in_changes_between_members_as_percent_of_their_mean_size": 6.2}}}, {"quantity": "the polar phase's gap, in eV", "methods_and_checks": ["DFT, from structures that the learned potential PET-MAD proposed. Each semilocal functional has its own relaxations, and any other method is a single point on those of r²SCAN+rVV10. A film is a bulk cell, strained from its own composition's stress-free polar phase. The gap counts a defect's level. The nearest checks against measurements follow. The HSE06 gap, against a film of Hf0.5Zr0.5O2: 6% too high on 1 value (mark 10%). This met our marks."], "members": [{"member": "-2%", "note": "The polar phase isn't kept in LDA.", "r²SCAN+rVV10": 4.26, "r²SCAN": 4.3, "PBEsol": 3.81, "HSE06": 5.4}, {"member": "0%", "r²SCAN+rVV10": 4.19, "r²SCAN": 4.23, "PBEsol": 3.76, "LDA": 3.75, "HSE06": 5.33}, {"member": "2%", "note": "The polar phase isn't kept in r²SCAN.", "r²SCAN+rVV10": 4.12, "PBEsol": 3.69, "LDA": 3.66, "HSE06": 5.24}], "agreement": {"margin": 0.03, "all methods": {"on_each_member's_sign": {"agree": 3, "disagree": 0}, "on_each_pair's_order": {"agree": 3, "disagree": 0}}, "PBEsol against r²SCAN+rVV10": {"on_each_member's_sign": {"agree": 3, "disagree": 0}, "on_each_pair's_order": {"agree": 3, "disagree": 0}, "mean_difference": -0.437, "mean_absolute_difference_as_percent_of_the_mean_size": 10.4, "mean_absolute_difference_in_changes_between_members_as_percent_of_their_mean_size": 14.3}, "HSE06 against r²SCAN+rVV10": {"on_each_member's_sign": {"agree": 3, "disagree": 0}, "on_each_pair's_order": {"agree": 3, "disagree": 0}, "mean_difference": 1.13, "mean_absolute_difference_as_percent_of_the_mean_size": 27.0, "mean_absolute_difference_in_changes_between_members_as_percent_of_their_mean_size": 14.3}, "r²SCAN against r²SCAN+rVV10": {"on_each_member's_sign": {"agree": 2, "disagree": 0}, "on_each_pair's_order": {"agree": 1, "disagree": 0}, "mean_difference": 0.04, "mean_absolute_difference_as_percent_of_the_mean_size": 0.9, "mean_absolute_difference_in_changes_between_members_as_percent_of_their_mean_size": 0.0}, "LDA against r²SCAN+rVV10": {"on_each_member's_sign": {"agree": 2, "disagree": 0}, "on_each_pair's_order": {"agree": 1, "disagree": 0}, "mean_difference": -0.45, "mean_absolute_difference_as_percent_of_the_mean_size": 10.8, "mean_absolute_difference_in_changes_between_members_as_percent_of_their_mean_size": 28.6}}}, {"quantity": "the barrier to uniform reversal across the cation planes, in meV per formula unit", "methods_and_checks": ["DFT, from structures that the learned potential PET-MAD proposed. Each semilocal functional has its own relaxations, and any other method is a single point on those of r²SCAN+rVV10. A film is a bulk cell, strained from its own composition's stress-free polar phase. A barrier is its top over the starting state, so it leaves out the larger climb from any lower structure on the way. Barriers have no measured values. The nearest checks against measurements follow, for r²SCAN+rVV10. The steepest slope of a uniform reversal's energy against its polarisation, on the route where it's least, against the coercive fields along c of (111) HfO2 films with Ce, Y or Zr: 7.7 times as large on 5 values (mark 50%). This missed our marks. Films switch by nuclei and moving walls."], "members": [{"member": "-2%", "note": "The polar phase isn't kept in LDA.", "r²SCAN+rVV10": 149.7, "r²SCAN": 156.6, "PBEsol": 146.1, "HSE06": 169.9}, {"member": "0%", "note": "Its own record lists a doubt. In LDA, the reversed state of the route across the cation planes relaxed to a structure nearer to the tetragonal phase.", "r²SCAN+rVV10": 169.2, "r²SCAN": 176.6, "PBEsol": 166.1, "HSE06": 192.5}, {"member": "2%", "note": "The polar phase isn't kept in r²SCAN.", "r²SCAN+rVV10": 172.9, "PBEsol": 169.2, "LDA": 164.8, "HSE06": 199.7}], "agreement": {"margin": 2.0, "all methods": {"on_each_member's_sign": {"agree": 3, "disagree": 0}, "on_each_pair's_order": {"agree": 3, "disagree": 0}}, "PBEsol against r²SCAN+rVV10": {"on_each_member's_sign": {"agree": 3, "disagree": 0}, "on_each_pair's_order": {"agree": 3, "disagree": 0}, "mean_difference": -3.47, "mean_absolute_difference_as_percent_of_the_mean_size": 2.1, "mean_absolute_difference_in_changes_between_members_as_percent_of_their_mean_size": 2.6}, "HSE06 against r²SCAN+rVV10": {"on_each_member's_sign": {"agree": 3, "disagree": 0}, "on_each_pair's_order": {"agree": 3, "disagree": 0}, "mean_difference": 23.4, "mean_absolute_difference_as_percent_of_the_mean_size": 14.3, "mean_absolute_difference_in_changes_between_members_as_percent_of_their_mean_size": 28.4}, "r²SCAN against r²SCAN+rVV10": {"on_each_member's_sign": {"agree": 2, "disagree": 0}, "on_each_pair's_order": {"agree": 1, "disagree": 0}, "mean_difference": 7.15, "mean_absolute_difference_as_percent_of_the_mean_size": 4.5, "mean_absolute_difference_in_changes_between_members_as_percent_of_their_mean_size": 2.6}}}, {"quantity": "the barrier on the lowest free path found, in meV per formula unit", "methods_and_checks": ["DFT, from structures that the learned potential PET-MAD proposed. Each semilocal functional has its own relaxations, and any other method is a single point on those of r²SCAN+rVV10. A film is a bulk cell, strained from its own composition's stress-free polar phase. A barrier is its top over the starting state, so it leaves out the larger climb from any lower structure on the way. On a free path the rows of atoms needn't reverse in step, so its barrier depends on the cell's size. The main method is r²SCAN+rVV10. The other methods have only the saddle that is highest in the main one. Barriers have no measured values. The nearest checks against measurements follow, for r²SCAN+rVV10. The steepest slope of a uniform reversal's energy against its polarisation, on the route where it's least, against the coercive fields along c of (111) HfO2 films with Ce, Y or Zr: 7.7 times as large on 5 values (mark 50%). This missed our marks. Films switch by nuclei and moving walls."]}, {"quantity": "the polarisation that reverses across the cation planes, in μC/cm²", "methods_and_checks": ["DFT, from structures that the learned potential PET-MAD proposed. Each semilocal functional has its own relaxations, and any other method is a single point on those of r²SCAN+rVV10. A film is a bulk cell, strained from its own composition's stress-free polar phase. The nearest checks against measurements follow, for r²SCAN+rVV10. The polarisation by the tetragonal route, against spontaneous ones inferred from Y-doped HfO2 films: 12% off on 3 values (mark 20%). This met our marks. That polarisation, against √3 times the remanent one of (111) HfO2 films with Ce, Y or Zr: 2.1 times as large on 5 values (mark 20%); the changes are 46% off; 2 of 2 go the right way. This missed our marks. A remanent value counts only the part of a film that is polar and switches."], "members": [{"member": "-2%", "note": "The polar phase isn't kept in LDA.", "r²SCAN+rVV10": 74.0, "r²SCAN": 72.0, "PBEsol": 75.9}, {"member": "0%", "note": "Its own record lists a doubt. In LDA, the reversed state of the route across the cation planes relaxed to a structure nearer to the tetragonal phase.", "r²SCAN+rVV10": 70.4, "r²SCAN": 70.7, "PBEsol": 70.4}, {"member": "2%", "note": "The polar phase isn't kept in r²SCAN.", "r²SCAN+rVV10": 70.3, "PBEsol": 70.1, "LDA": 69.5}], "agreement": {"margin": 0.3, "all methods": {"on_each_member's_sign": {"agree": 3, "disagree": 0}, "on_each_pair's_order": {"agree": 2, "disagree": 0, "too_close_to_tell": 1}}, "PBEsol against r²SCAN+rVV10": {"on_each_member's_sign": {"agree": 3, "disagree": 0}, "on_each_pair's_order": {"agree": 2, "disagree": 0, "too_close_to_tell": 1}, "mean_difference": 0.567, "mean_absolute_difference_as_percent_of_the_mean_size": 1.0, "mean_absolute_difference_in_changes_between_members_as_percent_of_their_mean_size": 56.8}, "r²SCAN against r²SCAN+rVV10": {"on_each_member's_sign": {"agree": 2, "disagree": 0}, "on_each_pair's_order": {"agree": 1, "disagree": 0}, "mean_difference": -0.85, "mean_absolute_difference_as_percent_of_the_mean_size": 1.6, "mean_absolute_difference_in_changes_between_members_as_percent_of_their_mean_size": 63.9}}}]}